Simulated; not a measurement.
{"formula": "EuBiW2O9", "space_group": "Pnma", "property": "band gap", "method": {"name": "HSE06, without phonons or spin–orbit coupling", "program": "dft", "known_error": "We have no test on trivalent europium, whose empty 4f level may set the gap, and in our tests on three chalcogenides of divalent europium, whose gaps start from 4f levels, HSE06 was 1 to 1.5 eV narrower than the measured gap."}, "notes": ["HSE06's band edges were sought on its k-mesh, at points where the ground state's bands lie at or near their edges, and where its own levels pointed to a narrower gap. So a place that symmetry doesn't fix is usually taken from those bands, and is only rough.", "Spin–orbit coupling, which is left out, splits a partly filled f shell, and may change this gap markedly.", "Coordinates of k are in the reciprocal axes of the conventional cell.", "The remaining notes are on the crystal's structure and ground state.", "r²SCAN puts Eu's filled 4f levels too high, which narrows the gap of a compound of divalent Eu or closes it, and its volume can be 5% too small. It also binds trivalent Eu too weakly, by about 0.6 eV for each Eu atom beyond its usual error, in our test against measurement.", "r²SCAN can choose the wrong magnetic order, or give one to a crystal that really has none."], "caution": "The crystal's structure or ground state is in some doubt; see the notes after the results.", "structure": {"cell": {"a": 32.385, "b": 5.664, "c": 3.994}, "sites": [["Eu", "4c", 0.1671, 0.25, 0.2326], ["Bi", "4c", 0.0274, 0.25, 0.8008], ["W", "4c", 0.2942, 0.25, 0.2965], ["W", "4c", 0.4217, 0.25, 0.7946], ["O", "4c", 0.2404, 0.25, 0.2243], ["O", "4c", 0.298, 0.25, 0.7424], ["O", "4c", 0.4275, 0.25, 0.2406], ["O", "8d", 0.0284, 0.5225, 0.234], ["O", "8d", 0.1117, 0.5036, 0.2334], ["O", "8d", 0.1784, 0.0243, 0.729]], "relaxed_in": "r²SCAN", "starting_structure": "a measured one from the Crystallography Open Database"}, "values": {"band_gap_eV": 2.78, "gap_type": "direct", "valence_top_at": "near k = (0.17, 0.3, 0)", "conduction_bottom_at": "near k = (0.17, 0.3, 0)", "least_direct_gap_eV": 2.78, "band_gap_with_spin_orbit_eV": null}, "ground_state": {"method": "r²SCAN", "program": "dft", "energy_above_hull_meV_per_atom": 0, "band_gap_eV": 0.35, "band_gap_with_spin_orbit_eV": 0.41, "magnetic_order": "ferromagnetic", "kind_of_order_is_decided_in_this_method": false}, "notes_on_the_results": {"notes": ["Both edges belong to the majority spin.", "The conduction bands are as low at a point near k = (0, 0, 0.2), to within 0.01 eV.", "HSE06 with spin–orbit coupling isn't set up here for magnets. The change that the coupling makes in r²SCAN would leave a gap of 2.84 eV, but what it does to this partly filled shell there needn't hold in HSE06.", "The remaining notes are on the crystal's structure and ground state.", "Its Eu has a moment of about 6 μB, which marks it as trivalent, or nearly so. The real trivalent ion has no moment in its ground state, since its orbital moment, which is left out here, cancels its spin. r²SCAN also puts its one empty majority-spin 4f level at or just above the Fermi level, which closes any real gap or makes it far too narrow.", "The magnetic order is undecided, since the lowest states are too close to rank with confidence.", "The ground state's band edges weren't searched for again with spin–orbit coupling, so its gap with that may be too wide."]}, "run_times": {"this_property": ["HSE06 single point with band energies (52 atoms, 15 k-points, bands at 3 k-points, spin-polarised): 2.3 min on 32 vCPUs (AMD EPYC)."]}}